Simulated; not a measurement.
{"title": "Next cycle's ligand exchange, on α-cristobalite SiO₂(101) with 4.9 single silanols per nm²: first SnCl₄ binds at O–H and loses Cl as HCl; then H₂O replaces the grafted group's Cl with OH, releasing HCl (three times); and in this step InMe₃ binds at the grafted group's O–H and loses Me as CH₄", "sort": "next cycle's ligand exchange", "process": "Steps of this sort occur in a precursor's half-cycle of atomic layer deposition. These molecules and this surface are one of many combinations that were calculated for comparison, and need not be a working process.", "equation": "Sn–O–H* + InMe₃ → Sn–O–InMe₂* + CH₄", "notation": "A star marks what is bound to the surface. The atoms before a grafted atom count the surface's hydrogens that its ligands have taken, and it may be bonded to more. Me is methyl.", "surface": "α-cristobalite SiO₂(101) with 4.9 single silanols per nm², carrying the product of O–H* + SnCl₄ → O–SnCl₃* + HCl, and then of O–SnCl₃* + H₂O → O–SnCl₂(OH)* + HCl, and then of O–SnCl₂(OH)* + H₂O → O–SnCl(OH)₂* + HCl, and then of O–SnCl(OH)₂* + H₂O → O–Sn(OH)₃* + HCl. Its Sn atom is bonded to one O and one OH of the face's own", "molecules": ["SnCl₄, tin tetrachloride", "H₂O, water", "InMe₃, trimethylindium (TMIn)", "CH₄, methane"], "series": [{"series": "on α-cristobalite SiO₂(101) with 4.9 single silanols per nm²: first SnCl₄ binds at O–H and loses Cl as HCl; then H₂O replaces the grafted group's Cl with OH, releasing HCl (three times); and in this step MMe₃ binds at the grafted group's O–H and loses Me as CH₄", "what_changes": "the central atom M", "here": "In"}, {"series": "on α-cristobalite SiO₂(101) with 4.9 single silanols per nm², at a grafted M–OH: InMe₃ binds at O–H and loses Me as CH₄", "what_changes": "the hydroxide or amide that is grafted beneath", "here": "Sn(OH)₃"}], "method": {"slab": "The slab was cut from the bulk crystal, with two sheets of tetrahedra. Its lowest layers are held at the bulk's places, and their cut bonds are capped with H. Its top was annealed with the learned potential PET-MAD-S 1.6, and r²SCAN+rVV10 then chose among several forms. The cell has r²SCAN+rVV10's own lattice constants. For this record DFT relaxed all but the 40 held atoms of the slab's 118 (SnSi₃₂H₁₈O₆₇), in a periodic cell of 12.86 by 12.86 Å at 99° (1.63 nm²) that is 27.5 Å high. Any DFT that went into making the slab beforehand, as for its lattice constants, was done in our DFT code, another plane-wave PAW code.", "dft": "Plane-wave PAW DFT in VASP 6.6.1, with a cutoff of 500 eV, the Γ point alone, Gaussian smearing of 0.01 eV and a dipole correction. Each gas is one molecule in a box, at the same cutoff. The PAW datasets are VASP's C_GW_new, H_GW, In_d, O_GW_new, Si and Sn_d, whose projectors are applied in real space on slabs. Structures were converged on r²SCAN+rVV10's own forces, to 0.03 eV/Å unless a doubt says otherwise, by our optimiser, in which a learned potential only chooses the next point. Each energy is then a single point from a fresh start, with its total moment held at a whole number. Where a closed shell on a slab had orbitals that polarise easily, or a narrow gap, a start with opposed moments was tried too, and a triplet if that won, if the gap was narrow or, in r²SCAN+rVV10, if one atom had filled and empty levels close together. A molecule with a small gap was tried at other total moments. Other methods began from r²SCAN+rVV10's moments, and on a slab kept an open shell's total. The lowest state is given, and that search can miss a lower one. The values in HSE06-D3(BJ), rev-vdW-DF2 and RPBE are such single points on r²SCAN+rVV10's structures, and not those methods' own minima or saddles. RPBE has no dispersion term, so can put a state that dispersion binds, as it does a large adsorbed molecule, far too high. Short launches in RPBE start each run, seed its spins, and print the charges of r²SCAN+rVV10's orbitals, which they then hold still. Their energies and forces, of which VASP can warn, aren't used.", "search": "Paths were searched with the potential PET-MAD (PET-MAD-S 1.6, learned from r²SCAN without spin), with D3(BJ) added. From 8 choices of reacting atoms it relaxed 224 poses with the bonds half made, tried to climb from 34 of them to saddles, and drove the bonds from 20 other starts, and found 46 paths, repeats included. The choices were of these sorts: at an OH bonded to one Sn, with that group's own hydrogen; at an OH bonded to one Sn, with the proton of a neighbour, an OH bonded to one Sn. A second learned potential made 178 further searches for saddles and relaxed 200 poses of the adsorbed gas. 9 of the lowest paths were then tried in DFT. The record gives one that runs downhill from the gas if there is one, and otherwise the lowest, preferring those without side reactions. Each saddle has a negative curvature in DFT, and was followed down on both sides. A lower path, or another reaction altogether, may exist. Any barrier between the gas and the path's start wasn't searched for in DFT.", "clusters": "A value “on a cluster” is the slab's in HSE06-D3(BJ), plus the named method's less HSE06-D3(BJ)'s on C3H21InO6Si2Sn, which is cut from each structure around the reacting atoms, with H on its 7 cut bonds. A gas is its own cluster. Those runs are PySCF's, all-electron and scalar-relativistic (X2C), with density fitting and no counterpoise correction. The functionals are in x2c-TZVPPall with added diffuse functions, and the VV10 and rVV10 terms are evaluated on densities that were converged without them. Whatever the cluster leaves out, such as most of a molecule's binding by dispersion, stays the hybrid's. As a test of the cut, the change from r²SCAN+rVV10 to HSE06-D3(BJ) in the barrier differs by 0.05 eV between cluster and slab, or 7% of that value. In six other cases, ωB97M-V's values on a cluster lay a mean 0.07 eV (6%) from its values on the whole slab in our DFT code, mostly binding more, and 0.19 eV (25%) for one adsorption.", "zero_point_terms": "They are harmonic, from the vibrations of 18 atoms at and around the reacting bonds, with all the others held. Each is for r²SCAN+rVV10's own states, and needn't suit a method whose value is between others. DFT's are from central differences of 0.03 Å, which soften the turning of an X–H, so that a free H₂'s or HF's reads up to about 200i cm⁻¹. "}, "known_errors": ["This sort of step missed our check against measurements. Against 4 measured apparent activation energies, of silanes with silica's OH and of water with Al–CH₃, with zero-point terms added, r²SCAN+rVV10 was off by 0.27 eV on average (31% of their mean size), and too low in 2. On the same structures the error was 0.26 eV (30%) in HSE06-D3(BJ), 0.28 eV (33%) in rev-vdW-DF2, 0.48 eV (56%) in RPBE. Of 5 differences over 0.3 eV between those cases, r²SCAN+rVV10 had the right sign in 3, and was off by 0.45 eV (55%) on average. One reference was measured in supercritical CO₂, and one is our slope through two measured rates. No barrier of a metal precursor, or on a nitride, was checked. As a rough test of energies, one molecule's ligand exchanges in r²SCAN+rVV10 released this share of a whole cycle's measured heat, which includes the film's condensation: 72% for Al₂O₃. These checks, and any counts of repeated searches, are from calculations in our DFT code, another code. On our DFT code's structures for 81 cases, VASP's barriers and energies differed from that code's by a mean 0.016 eV in r²SCAN+rVV10 (1.4% of their mean size), by 0.009 eV or less in HSE06-D3(BJ) and RPBE (under 1%), and by 0.031 eV in rev-vdW-DF2 (3%). In the 38 quickest of 64 cases that were repeated whole, r²SCAN+rVV10's values differed by a median 0.013 eV (1%). But three of those searches ended with another path or site, and had values up to fourfold, or 1.5 eV, apart.", "In 97 random steps of this kind, searched with one potential, a second search with twice the tries found a path more than 0.1 eV lower, or one with no barrier, in 16, where barriers averaged 0.9 eV. Three slower ones hadn't ended, and neither search can find a mechanism that wasn't among its routes.", "In our DFT code, a finer k-mesh moved barriers and reaction energies by under 0.01 eV on average (under 1%), and by 0.17 eV at most.", "Energies are electronic ones, extrapolated to no smearing, with no zero-point, thermal or entropy terms and no spin–orbit coupling. They hold for this slab and coverage, and the slab's size wasn't varied for this case."], "doubts": ["Some of these results are doubtful; see the notes after them."], "reacting_bonds": {"site_and_mechanism": "at an OH bonded to one Sn, with that group's own hydrogen", "bonds_to_form": ["H113–C120", "In119–O111"], "bonds_to_break": ["O111–H113", "In119–C120"]}, "outcome": "One saddle was found on the path.", "values": [{"quantity": "barrier", "definition": "The energy of the saddle less that of the adsorbed complex. The path itself starts 0.17 eV above the latter, and no barrier between those two was calculated.", "eV": {"r²SCAN+rVV10": 0.64, "HSE06-D3(BJ)": 0.64, "rev-vdW-DF2": 0.5, "RPBE": 0.49, "ωB97M-V on a cluster": 0.87}, "agreement": "The slab's 3 methods with dispersion span 0.14 eV, or 22% of r²SCAN+rVV10's value.", "zero_point_term_to_add_eV": {"r²SCAN+rVV10": -0.1}}, {"quantity": "saddle's energy from the gas", "definition": "The energy of the saddle less that of the reactants apart. It's negative where the saddle lies below the gas's level.", "eV": {"r²SCAN+rVV10": -0.39, "HSE06-D3(BJ)": -0.34, "rev-vdW-DF2": -0.33, "RPBE": 0.65, "ωB97M-V on a cluster": -0.18}, "agreement": "The slab's 3 methods with dispersion agree on the sign, and span 0.06 eV, or 15% of r²SCAN+rVV10's value. RPBE, without dispersion, has the opposite sign to r²SCAN+rVV10.", "zero_point_term_to_add_eV": {"r²SCAN+rVV10": -0.06}}, {"quantity": "reverse barrier", "definition": "The energy of the saddle less that of the path's end.", "eV": {"r²SCAN+rVV10": 1.54, "HSE06-D3(BJ)": 1.51, "rev-vdW-DF2": 1.46, "RPBE": 1.69, "ωB97M-V on a cluster": 1.71}, "agreement": "The slab's 3 methods with dispersion span 0.08 eV, or 5% of r²SCAN+rVV10's value.", "zero_point_term_to_add_eV": {"r²SCAN+rVV10": -0.1}}, {"quantity": "largest rise", "definition": "Each method's own largest rise from one state to a later one, between the reactants and the products, among the states that it calculated. In r²SCAN+rVV10 it's from the adsorbed complex to the saddle.", "eV": {"r²SCAN+rVV10": 0.64, "HSE06-D3(BJ)": 0.64, "rev-vdW-DF2": 0.5, "RPBE": 0.65, "ωB97M-V on a cluster": 0.87}, "agreement": "The slab's 3 methods with dispersion span 0.14 eV, or 22% of r²SCAN+rVV10's value.", "zero_point_term_to_add_eV": {"r²SCAN+rVV10": -0.1}}, {"quantity": "adsorption energy", "definition": "The energy of the adsorbed complex less that of the reactants apart. It's negative where the gas binds, before it reacts. Only places near the reacting sites were searched.", "eV": {"r²SCAN+rVV10": -1.03, "HSE06-D3(BJ)": -0.98, "rev-vdW-DF2": -0.83, "RPBE": 0.16, "ωB97M-V on a cluster": -1.05}, "agreement": "The slab's 3 methods with dispersion agree on the sign, and span 0.20 eV, or 19% of r²SCAN+rVV10's value. RPBE, without dispersion, has the opposite sign to r²SCAN+rVV10.", "zero_point_term_to_add_eV": {"r²SCAN+rVV10": 0.04}}, {"quantity": "reaction energy", "definition": "The energy of the products apart less that of the reactants apart. It's negative where the step releases energy. The surface after was relaxed from this path's end, and may not be in its lowest form.", "eV": {"r²SCAN+rVV10": -1.79, "HSE06-D3(BJ)": -1.75, "rev-vdW-DF2": -1.7, "RPBE": -1.16, "ωB97M-V on a cluster": -1.77}, "agreement": "The slab's 3 methods with dispersion agree on the sign, and span 0.09 eV, or 5% of r²SCAN+rVV10's value. RPBE, without dispersion, has the same sign as r²SCAN+rVV10.", "zero_point_term_to_add_eV": {"r²SCAN+rVV10": 0.02}}, {"quantity": "reaction energy to the lowest product found", "definition": "The same equation's energy, to the lowest product of a separate search over sites and conformers, which a learned potential proposed and DFT relaxed. No path to that product was calculated. This case's series take this value. Its route or site, before it relaxed: at an OH on Sn, relaxed from the form that AlMe₃'s search found, with the protons on and beside the graft free to move. In it O103 is bonded to Si81 and Sn110; O104 is bonded to H115 and Si82; O111 is bonded to H113, Sn110 and In119; H113 is bonded to O111; O114 is bonded to H116 and Sn110; H115 is bonded to O104; H116 is bonded to O114; O117 is bonded to H118, Sn110 and In119; H118 is bonded to O117; In119 is bonded to C124, C128, O111 and O117.", "eV": {"r²SCAN+rVV10": -2.8, "HSE06-D3(BJ)": -2.65, "rev-vdW-DF2": -2.6, "RPBE": -1.95}, "agreement": "The slab's 3 methods with dispersion agree on the sign, and span 0.20 eV, or 7% of r²SCAN+rVV10's value. RPBE, without dispersion, has the same sign as r²SCAN+rVV10."}, {"quantity": "reaction energy before anything leaves", "definition": "The energy of the path's end less that of the reactants apart.", "eV": {"r²SCAN+rVV10": -1.93, "HSE06-D3(BJ)": -1.86, "rev-vdW-DF2": -1.79, "RPBE": -1.04, "ωB97M-V on a cluster": -1.89}, "agreement": "The slab's 3 methods with dispersion agree on the sign, and span 0.14 eV, or 7% of r²SCAN+rVV10's value. RPBE, without dispersion, has the same sign as r²SCAN+rVV10.", "zero_point_term_to_add_eV": {"r²SCAN+rVV10": 0.05}}, {"quantity": "desorption energy of what leaves", "definition": "The energy of the products apart less that of the path's end. It includes the surface's relaxation afterwards, and no barrier to it was searched for.", "eV": {"r²SCAN+rVV10": 0.14, "HSE06-D3(BJ)": 0.11, "rev-vdW-DF2": 0.09, "RPBE": -0.12, "ωB97M-V on a cluster": 0.12}, "agreement": "The slab's 3 methods with dispersion agree on the sign, and span 0.05 eV, or 36% of r²SCAN+rVV10's value. RPBE, without dispersion, has the opposite sign to r²SCAN+rVV10.", "zero_point_term_to_add_eV": {"r²SCAN+rVV10": -0.03}}], "rate_constants": {"about": "log₁₀ of rates in s⁻¹ over one saddle at one site, by harmonic transition-state theory. Each takes its method's energies, and r²SCAN+rVV10's quantum vibrations of the atoms that the zero-point terms cover, with those under 50 cm⁻¹ raised to that. The spread is that of the methods with dispersion. It isn't the whole error, since tunnelling, other paths, anharmonic motion and the other atoms' entropy are left out. None is given where a barrier is too low for the theory, or from a molecule that the method binds by under 3kT. They haven't been checked against measurements, and aren't rates of growth or etching.", "tables": [{"of": "From the gas over the saddle. It's for a free site and an ideal gas at 1 Torr, and holds while adsorbed molecules mostly desorb again. None is given where they would mostly fill the site.", "rates": [{"celsius": 100, "log10_per_second": {"r²SCAN+rVV10": null, "HSE06-D3(BJ)": null, "rev-vdW-DF2": 4.3, "RPBE": -9.0, "ωB97M-V on a cluster": null}}, {"celsius": 200, "log10_per_second": {"r²SCAN+rVV10": 3.8, "HSE06-D3(BJ)": 3.4, "rev-vdW-DF2": 3.2, "RPBE": -7.2, "ωB97M-V on a cluster": 1.6}, "spread_in_decades": 2.2}, {"celsius": 300, "log10_per_second": {"r²SCAN+rVV10": 3.0, "HSE06-D3(BJ)": 2.6, "rev-vdW-DF2": 2.5, "RPBE": -6.1, "ωB97M-V on a cluster": 1.2}, "spread_in_decades": 1.8}, {"celsius": 400, "log10_per_second": {"r²SCAN+rVV10": 2.5, "HSE06-D3(BJ)": 2.2, "rev-vdW-DF2": 2.1, "RPBE": -5.3, "ωB97M-V on a cluster": 0.9}, "spread_in_decades": 1.6}]}, {"of": "From the adsorbed complex over the saddle. The molecule can desorb instead, so this doesn't rank gases by how readily they react.", "rates": [{"celsius": 100, "log10_per_second": {"r²SCAN+rVV10": 4.4, "HSE06-D3(BJ)": 4.5, "rev-vdW-DF2": 6.4, "RPBE": null, "ωB97M-V on a cluster": 1.3}, "spread_in_decades": 5.1}, {"celsius": 200, "log10_per_second": {"r²SCAN+rVV10": 5.9, "HSE06-D3(BJ)": 5.9, "rev-vdW-DF2": 7.4, "RPBE": null, "ωB97M-V on a cluster": 3.5}, "spread_in_decades": 3.9}, {"celsius": 300, "log10_per_second": {"r²SCAN+rVV10": 6.8, "HSE06-D3(BJ)": 6.9, "rev-vdW-DF2": 8.1, "RPBE": null, "ωB97M-V on a cluster": 4.8}, "spread_in_decades": 3.3}, {"celsius": 400, "log10_per_second": {"r²SCAN+rVV10": 7.5, "HSE06-D3(BJ)": 7.5, "rev-vdW-DF2": 8.6, "RPBE": null, "ωB97M-V on a cluster": 5.8}, "spread_in_decades": 2.8}]}, {"of": "Backwards from the path's end over the saddle. The molecule can desorb instead, so this doesn't rank gases by how readily they react.", "rates": [{"celsius": 100, "log10_per_second": {"r²SCAN+rVV10": -9.7, "HSE06-D3(BJ)": null, "rev-vdW-DF2": null, "RPBE": null, "ωB97M-V on a cluster": null}}]}]}, "notes": ["Where two minima follow each other on the path, the saddle between them wasn't located. They can differ in conformation or in bonding.", "In the search for the lowest product the protons around the graft could move. So its bridging O usually keeps an H, with a neighbouring group having lost one instead, and the graft can gain a further bond to the surface. The equation shows neither.", "HSE06-D3(BJ)'s exact exchange is on VASP's coarser grid (PRECFOCK = Fast). "], "states": {"about": "All of these are r²SCAN+rVV10's, unless a key names another method. An atom's number is its place in the cell, and a bonded neighbour is any atom within about 1.3 times the sum of the covalent radii, which at a saddle can be a mere contact. Energies count from the surface before the step, with any arriving gas far away. An imaginary wavenumber is from DFT's curvature along a direction that the optimiser's model gave, so its size is roughly a lower limit. Stiff vibrations are the harmonic ones above 1300 cm⁻¹, of the atoms around the reacting bonds alone. A slab's gap and edges are those of the whole thin slab at its k-points, surface states and underside included, so they aren't the material's own. Where a molecule has no bound empty level, its LUMO is a state of its box. The dipole is the whole cell's, and is positive where its positive end is on top. Bader's charges are from VASP's smooth valence density, in basins that critic2 found, and in tests lay up to 0.23 e from those of our DFT code (about 6% of Si's, and 10% of H's). ", "in_order": [{"state": "the surface before the step", "is": "a minimum", "lengths_Å": {"O111–H113": 0.97}, "stiff_vibrations_per_cm": [3416, 3760], "bonded_neighbours_Å": {"O111": "H113 0.97, Sn110 1.99", "H113": "O111 0.97"}, "bader_charges_e": {"O111": -1.26, "H113": 0.65}, "gap_eV": {"r²SCAN+rVV10": 4.95, "HSE06-D3(BJ)": 6.18}, "band_edges_from_the_vacuum_eV": {"r²SCAN+rVV10": {"highest_filled": -7.86, "lowest_empty": -2.91}, "HSE06-D3(BJ)": {"highest_filled": -8.82, "lowest_empty": -2.64}}, "dipole_e_Å": 0.1}, {"state": "the arriving gas", "is": "a molecule of InC₃H₉", "lengths_Å": {"In119–C120": 2.17}, "bonded_neighbours_Å": {"In119": "C120 2.17, C124 2.17, C128 2.17", "C120": "H123 1.09, H122 1.09, H121 1.09, In119 2.17"}, "bader_charges_e": {"In119": 1.19, "C120": -0.32}, "homo_lumo_gap_eV": {"r²SCAN+rVV10": 4.72, "HSE06-D3(BJ)": 5.37}}, {"state": "the adsorbed complex", "is": "a minimum off the path, the lowest that was found with the gas whole, which may lie at another site", "energy_eV": -1.03, "lengths_Å": {"In119–C120": 2.17, "In119–O117": 2.41, "In119–Sn110": 3.87}, "bonded_neighbours_Å": {"Sn110": "O98 1.94, O114 1.97, O111 1.98, O117 2.00, O103 2.34", "O117": "H118 0.97, Sn110 2.00, In119 2.41", "In119": "C120 2.17, C128 2.18, C124 2.20, O117 2.41", "C120": "H121 1.09, H123 1.09, H122 1.09, In119 2.17"}, "bader_charges_e": {"Sn110": 2.51, "O117": -1.27, "In119": 1.28, "C120": -0.29, "sum over the atoms from the gas": 0.0}, "gap_eV": {"r²SCAN+rVV10": 2.59, "HSE06-D3(BJ)": 3.41}, "dipole_e_Å": 0.05, "other_bonds_since_the_reactants": "O117–In119 formed"}, {"state": "the path's start", "is": "a minimum", "energy_eV": -0.86, "lengths_Å": {"H113–C120": 2.27, "In119–O111": 3.68, "O111–H113": 0.97, "In119–C120": 2.19}, "other_bonds_since_the_reactants": "O97–In119 formed"}, {"state": "the saddle", "is": "a saddle", "energy_eV": -0.39, "lengths_Å": {"H113–C120": 1.42, "In119–O111": 3.24, "O111–H113": 1.22, "In119–C120": 2.4}, "angles_deg": {"O111–H113–C120": 166, "In119–C120–H113": 74, "H113–O111–In119": 40, "C120–In119–O111": 53}, "imaginary_wavenumber_per_cm": 1050, "bonded_neighbours_Å": {"O111": "H113 1.22, Sn110 1.95", "H113": "O111 1.22", "In119": "C128 2.14, C124 2.14, C120 2.40, O97 2.34", "C120": "H122 1.09, H121 1.10, H123 1.10, In119 2.40"}, "bader_charges_e": {"O111": -1.23, "H113": 0.47, "In119": 1.32, "C120": -0.46}, "gap_eV": {"r²SCAN+rVV10": 3.82, "HSE06-D3(BJ)": 4.68}, "dipole_e_Å": 0.15, "other_bonds_since_the_reactants": "O97–In119 formed"}, {"state": "intermediate 1", "is": "a minimum", "energy_eV": -1.69, "lengths_Å": {"H113–C120": 1.09, "In119–O111": 3.73, "O111–H113": 2.48, "In119–C120": 3.2}, "bonded_neighbours_Å": {"O111": "H112 1.00, Sn110 1.96", "H113": "C120 1.09", "In119": "C128 2.12, C124 2.13, O97 2.14", "C120": "H122 1.09, H121 1.09, H123 1.09, H113 1.09"}, "bader_charges_e": {"O111": -1.28, "H113": 0.04, "In119": 1.35, "C120": -0.07}, "gap_eV": {"r²SCAN+rVV10": 4.09, "HSE06-D3(BJ)": 4.97}, "dipole_e_Å": 0.25, "other_bonds_since_the_reactants": "O97–In119 and O111–H112 formed, and O97–H112 and O103–Sn110 parted"}, {"state": "the path's end", "is": "a minimum", "energy_eV": -1.93, "lengths_Å": {"H113–C120": 1.09, "In119–O111": 2.4, "O111–H113": 3.13, "In119–C120": 3.5}, "bonded_neighbours_Å": {"O111": "H112 0.99, Sn110 1.98, In119 2.40", "H113": "C120 1.09", "In119": "C128 2.13, C124 2.14, O97 2.14, O111 2.40", "C120": "H121 1.09, H122 1.09, H123 1.09, H113 1.09"}, "bader_charges_e": {"O111": -1.29, "H113": -0.01, "In119": 1.39, "C120": 0.04}, "gap_eV": {"r²SCAN+rVV10": 3.71, "HSE06-D3(BJ)": 4.56}, "dipole_e_Å": 0.29, "other_bonds_since_the_reactants": "O97–In119 and O111–H112 formed, and O97–H112 parted"}, {"state": "the surface after the step", "is": "a minimum", "lengths_Å": {"In119–O111": 2.4}, "bonded_neighbours_Å": {"O111": "H112 0.99, Sn110 1.98, In119 2.40", "In119": "C128 2.13, C124 2.14, O97 2.14, O111 2.40"}, "bader_charges_e": {"O111": -1.29, "In119": 1.39}, "gap_eV": {"r²SCAN+rVV10": 3.69, "HSE06-D3(BJ)": 4.54}, "band_edges_from_the_vacuum_eV": {"r²SCAN+rVV10": {"highest_filled": -6.7, "lowest_empty": -3.0}, "HSE06-D3(BJ)": {"highest_filled": -7.25, "lowest_empty": -2.71}}, "dipole_e_Å": 0.23, "other_bonds_since_the_reactants": "O97–In119 and O111–H112 formed, and O97–H112 parted"}, {"state": "the leaving gas", "is": "a molecule of CH₄", "lengths_Å": {"H113–C120": 1.09}, "bonded_neighbours_Å": {"H113": "C120 1.09", "C120": "H122 1.09, H123 1.09, H121 1.09, H113 1.09"}, "bader_charges_e": {"H113": 0.01, "C120": 0.06}, "homo_lumo_gap_eV": {"r²SCAN+rVV10": 9.67, "HSE06-D3(BJ)": 10.15}}]}, "structures": {"about": "Positions in Å of the reacting groups and the atoms that hold them, with the vacuum along +z. The slab is periodic in its plane, so two bonded atoms may be printed a cell apart. The minima and saddles are r²SCAN+rVV10's.", "the path's start": "O97 4.91 7.71 14.04; Sn110 2.70 11.34 15.33; O111 3.85 9.71 15.38; H112 4.47 8.53 14.39; H113 3.72 9.23 16.21; In119 4.46 6.13 15.95; C120 4.74 7.66 17.50; H121 3.82 8.19 17.79; H122 5.51 8.39 17.23; H123 5.09 7.15 18.40; C124 2.41 5.64 15.40; H125 1.75 6.50 15.52; H126 2.08 4.83 16.07; H127 2.37 5.28 14.37; C128 6.04 4.66 15.69; H129 6.79 5.01 14.98; H130 6.53 4.48 16.65; H131 5.61 3.73 15.32", "the saddle": "O97 4.88 7.90 13.92; Sn110 2.48 11.08 15.40; O111 3.82 9.66 15.31; H112 4.37 8.72 14.26; H113 3.91 8.86 16.22; In119 4.65 6.58 15.84; C120 4.05 8.23 17.48; H121 3.10 8.70 17.77; H122 4.88 8.79 17.91; H123 4.03 7.27 18.02; C124 2.83 5.55 15.36; H125 1.98 6.14 15.69; H126 2.81 4.57 15.82; H127 2.76 5.43 14.27; C128 6.73 6.29 16.26; H129 7.21 7.27 16.33; H130 6.86 5.76 17.20; H131 7.20 5.71 15.46", "the path's end": "O97 4.98 8.19 13.80; Sn110 2.39 11.21 15.40; O111 3.34 9.47 15.35; H112 3.69 9.29 14.44; H113 2.17 7.81 17.73; In119 4.64 7.51 15.80; C120 2.68 8.19 18.62; H121 1.95 8.36 19.41; H122 3.19 9.12 18.39; H123 3.41 7.45 18.96; C124 3.19 5.97 15.55; H125 2.29 6.42 15.12; H126 2.94 5.47 16.49; H127 3.57 5.23 14.84; C128 6.23 8.38 16.93; H129 6.86 8.95 16.25; H130 5.82 9.05 17.70; H131 6.83 7.62 17.42"}, "notes_on_the_results": {"doubts": ["By intermediate 1, O97–H112 parted too. The equation doesn't show that, and the energies include it.", "The prepared hydroxide is metastable. "]}, "run_times": ["search for the lowest product with the learned potential PET-MAD and D3(BJ), 5 runs (117 to 131 atoms): 303 to 492 s each on 16 vCPUs (AMD EPYC, Intel Xeon).", "first guesses at the step's saddles with the learned potential PET-MAD and D3(BJ), 5 runs (117 to 131 atoms): 340 to 671 s each on 16 vCPUs (AMD EPYC, Intel Xeon).", "relaxations with a learned potential, and not DFT, 6 runs (115 to 131 atoms): 22 to 53 s each on one shared H100.", "checks of the proposed structures with the learned potential PET-MAD and D3(BJ), 6 runs (117 to 131 atoms): 37 to 421 s each on 8 vCPUs (AMD EPYC).", "search for the step's paths with the learned potential PET-MAD and D3(BJ) (131 atoms): 6,825 s on 16 vCPUs (Intel Xeon).", "searches for saddles and their ends with a learned potential, and not DFT, 3 runs (131 atoms): 53 to 237 s each on one shared H100.", "relaxations with the learned potential PET-MAD and D3(BJ), 2 runs (126 atoms): 98 to 156 s each on 16 vCPUs (Intel Xeon).", "single points of a molecule or a capped cluster in HSE06-D3(BJ), ωB97M-V, r²SCAN+rVV10, in a triple-zeta basis, in PySCF, 3 runs (5 to 21 atoms): 18 to 203 s each on 8 vCPUs (AMD EPYC, Intel Xeon).", "single points of a molecule or a capped cluster in HSE06-D3(BJ), ωB97M-V, r²SCAN+rVV10, in a triple-zeta basis, in PySCF, 5 runs (29 to 34 atoms): 317 to 478 s each on 16 vCPUs (AMD EPYC, Intel Xeon)."]}